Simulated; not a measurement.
{"formula": "UN", "space_group": "C2/m", "property": "relaxed structure and ground state", "method": {"name": "r²SCANh", "program": "dft", "in_general": "The crystal is relaxed with density functional theory in a plane-wave PAW code, using r²SCANh, a hybrid of r²SCAN with a tenth of exact exchange, with spin. DFT starts from a learned potential's guess (PET-MAD or PET-OMat) where that lies near the starting structure, and from the starting structure too where the guess goes far. A few collinear magnetic orders are tried wherever a moment survives, and the relaxation keeps the starting symmetry unless such an order lowers it. All this is at 0 K, for perfectly ordered crystals, without zero-point energy, spin–orbit coupling, a Hubbard U or long-range dispersion forces. Here r²SCAN relaxes each crystal first and searches its magnetic orders. r²SCANh then relaxes it again on a coarser k-mesh, and its energy is corrected to the usual mesh by the change that r²SCAN shows between the two. That leaves an error of about 2 meV per atom in an insulator, and up to 20 in a metal. Where both functionals give a crystal no moments and a gap of over 0.15 eV, and r²SCAN shows that the coarser mesh displaces its structure, that is corrected in the same way.", "caveats": ["Elemental U has several states of the f electrons in r²SCANh, and we haven't checked that the lowest is found. So a formation energy is less sure than usual.", "The moments on uranium are the spins alone, without the orbital moment, which opposes the spin and is usually as large or larger. The real moments on uranium, and their order, may be quite different, and in many such metals they vanish."]}, "notes": ["The moments on uranium are the spins alone, without the orbital moment, which opposes the spin and is usually as large or larger. The real moments on uranium, and their order, may be quite different, and in many such metals they vanish.", "Uranium has no stable isotope, so this crystal is radioactive.", "r²SCANh began from r²SCAN's result, and ran on a coarser k-mesh. Its energy is corrected to the usual mesh by the change that r²SCAN shows between the two, which in a metal leaves it uncertain by 5 to 20 meV per atom.", "Elemental U has several states of the f electrons in r²SCANh, and we haven't checked that the lowest is found. So a formation energy is less sure than usual."], "structure": {"cell": {"a": 5.952, "b": 3.432, "c": 3.519, "beta": 123.04}, "sites": [["U", "2a", 0, 0, 0], ["N", "2d", 0, 0.5, 0.5]], "relaxed_in": "r²SCANh", "starting_structure": "a measured one from the Crystallography Open Database", "before_relaxation": {"space_group": "Fm-3m", "cell": {"a": 4.89}, "sites": [["U", "4a", 0, 0, 0], ["N", "4b", 0.5, 0.5, 0.5]]}}, "values": {"volume_Å3_per_atom": 15.07, "density_g_per_cm3": 13.89, "formation_energy_eV_per_atom": -1.668, "band_gap_eV": 0.0, "magnetic_order": "antiferromagnetic", "net_spin_moment_μB_per_formula_unit": 0.0, "largest_atomic_spin_moment_μB": 1.75}, "measured": ["Measured at an unlisted temperature, in space group Fm-3m: a = 4.890 Å (Monatshefte für Chemie 110, 1109, 1979; COD 1537957). The relaxed volume is 3.1% larger. The relaxed crystal is less symmetric than the measured one: its cell's shape differs by strains of up to 3.6%."], "notes_on_the_results": {"notes": ["Relaxed UN: space group C2/m, which is within 0.1 Å of space group R-3m, 2 atoms in the primitive cell, 15.07 Å³ per atom, 13.89 g/cm³", "The crystal began in space group Fm-3m with 2 atoms in the primitive cell, and lost some of that symmetry.", "Neighbours: U has 6 N (4 at 2.46 and 2 at 2.50 Å) and 12 U at 3.43 to 3.57 Å [UN₆ octahedron]. N has 6 U (4 at 2.46 and 2 at 2.50 Å).", "Formation energy: −1.668 eV per atom, from α-U (space group Cmcm) and N₂ molecules.", "Magnetism: antiferromagnetic, with no net moment. Spins are parallel out to 3.43 Å, and opposed in all of the U–U pairs at 3.52 Å and in all at 3.57 Å. The spins form alternating (001) layers, 3.0 Å apart. The pairs that N bridges at over 140° are U–N–U at 4.92 Å (180°) and 5.00 Å (180°), all opposed. The moments within atomic spheres, whose radii are about 0.4 of each atom's shortest bond and so grow with it, are U ±1.75 μB. r²SCAN searched the magnetic orders from seven collinear starts, and its best with opposed spins was then relaxed in r²SCANh, as were parallel spins. In r²SCANh it lies 46 meV per U below them, give or take 40 on these k-meshes. In r²SCAN itself, the best order with opposed spins lies 16.4 meV per U below parallel spins.", "r²SCAN had relaxed the crystal to 14.80 Å³ per atom.", "Band gap (r²SCANh): none, so it is a metal."]}, "run_times": {"this_calculation": ["r²SCAN single point, 12 runs: from 3 s (2 atoms, 7×7×7 k-mesh, spin-polarised) to 53 s (4 atoms, 864 k-points, spin-polarised) on 4 vCPUs, summing to 4.3 min.", "r²SCAN single point (4 atoms, 3,600 k-points, spin-polarised): 1.9 min on 16 vCPUs (Intel Xeon).", "r²SCAN relaxation, 3 runs (2 atoms, spin-polarised): from 31 s (15×15×15 k-mesh, 5 steps) to 77 s (20×20×20 k-mesh, 5 steps) on 4 vCPUs (Intel Xeon), summing to 2.6 min.", "r²SCAN relaxation, 3 runs (spin-polarised): from 32 s (8 atoms, 400 k-points, 6 steps) to 80 s (4 atoms, 4,000 k-points, 4 steps) on 16 vCPUs (Intel Xeon), summing to 2.5 min.", "r²SCAN+U single point, 15 runs: from 3 s (2 atoms, 7×7×7 k-mesh, spin-polarised) to 30 s (2 atoms, 19×19×19 k-mesh, spin-polarised) on 4 vCPUs (AMD EPYC), summing to 3.4 min.", "r²SCAN+U single point (4 atoms, 4,000 k-points, spin-polarised): 77 s on 16 vCPUs (AMD EPYC).", "r²SCAN+U search for the lowest filling of the orbitals, 2 runs (spin-polarised, light settings): 5 s (4 atoms, 49 k-points) and 10 s (2 atoms, 5×5×5 k-mesh) on 4 vCPUs (AMD EPYC).", "r²SCANh single point, 4 runs (spin-polarised): from 2.6 min (2 atoms, 12×12×12 k-mesh) to 26 min (4 atoms, 864 k-points) on 16 vCPUs, summing to 39 min.", "PBEsol+U single point, 9 runs (spin-polarised): from 1 s (2 atoms, 5×5×5 k-mesh) to 5 s (4 atoms, 49 k-points) on 4 vCPUs (AMD EPYC), summing to 26 s.", "PBEsol+U search for the lowest filling of the orbitals, 2 runs (spin-polarised, light settings): 7 s (2 atoms, 5×5×5 k-mesh) and 13 s (4 atoms, 49 k-points) on 4 vCPUs (AMD EPYC).", "r²SCANh relaxation, 2 runs (spin-polarised): 7.3 min (2 atoms, 12×12×12 k-mesh, 6 steps) and 48 min (4 atoms, 864 k-points, 7 steps) on 16 vCPUs (AMD EPYC).", "Together these used 27 vCPU-hours."]}}